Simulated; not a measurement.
{"material": "amorphous Ge₂₄Te₅₇Se₁₉", "family": "selector and phase-change alloys", "design": {"base": "Te", "second": "Ge", "second_percent": 24, "third": "Se", "third_percent": 19, "fourth": null, "fourth_percent": 0}, "nominal_atomic_percent": {"Ge": 24.0, "Se": 19.0, "Te": 57.0}, "method": "One cell of this glass, which learned potentials quenched from the melt and DFT then relaxed. One cell's values scatter about the glass's. The melts were cooled under a load, which was chosen to bring six trial glasses near their measured densities. So fast a quench leaves more disorder than a real glass has, and the composition may really crystallise or unmix. VASP then calculated the cells in r²SCAN+rVV10 at one k-point, without spin. A cell counts as relaxed if no force is over 0.15 eV/Å. A learned potential proposes how the ions follow a strain or a field, and directions in which it slides are pinned. That can leave one cell's modulus a fifth too high. The moduli are Voigt's averages, an upper bound. Neighbours are counted within 0.4 Å of the sum of their covalent radii but not across four-membered rings, and their means are over the atoms. The mean bond length averages each kind of bond's median. The formation energy is from the elements' crystals and molecules, whose runs had their own cutoff and k-meshes, with no correction. The electrons' responses are plain r²SCAN's. The spectrum is of independent electrons on a finer mesh, with the empty bands raised by HSE06's shift. Tauc's line is fitted where α is 100,000 to 400,000 per cm. The index is at 1550 nm, from that spectrum alone. The index leaves out the defects' absorption, below the Tauc gap or under 0.25 eV in r²SCAN. A nearly gapless cell's index can be a fifth from the others'.", "check_against_measurements": {"summary": "Against measurements on chalcogenide films and glasses, this method's mean error, and its root-mean-square error in a change, were: density 3% low and 4% (32 cases, and 1 with no value); Young's modulus 14% low and 20% (32 cases); index 7% high and 11% (18 cases); dielectric constant κ 4% high and 24% (8 cases, and 2 with no value); Tauc gap 22% low and 29% (27 cases). Over amorphous materials of all sorts, they were 1% high and 2% for 50 bond lengths, and 1% high and 13% for 53 coordination numbers. Between like materials the Tauc gap did no better than predicting no change. There were too few cases to judge dielectric constant κ. No formation energy or thermal conductivity was compared.", "properties": {"density": {"bar": "met", "least_change_taken_as_resolved": "10%"}, "Young's modulus": {"bar": "missed, with an error in a change of 20%, against a bar of 13% and 44% for predicting no change", "least_change_taken_as_resolved": "22%"}, "refractive index": {"bar": "missed, with an error in a change of 11%, against a bar of 3.5% and 22% for predicting no change", "least_change_taken_as_resolved": "13%"}, "mean bond length": {"bar": "missed, with an error in a change of 2.7% among films, against a bar of 2% and 22% for predicting no change", "least_change_taken_as_resolved": "4%"}, "mean coordination number": {"bar": "missed, with an error in a change of 13% (15% among films), against a bar of 10% and 69% for predicting no change", "least_change_taken_as_resolved": "17%"}}, "failed": {"Tauc gap, between like materials": "an error in a change of 29%, against a bar of 9% and 24% for predicting no change"}}, "atoms_in_the_cell": {"Ge": 24, "Se": 19, "Te": 57}, "density_g_per_cm3": 5.146, "youngs_modulus_gpa": 21.383, "mean_coordination": 2.52, "mean_bond_length_angstrom": 2.612, "formation_energy_ev_per_atom": 0.007, "refractive_index": 3.975, "tauc_gap_ev": 0.903, "bulk_modulus_gpa": 15.897, "shear_modulus_gpa": 8.38, "hse06_gap_between_levels_at_gamma_ev": 0.548, "failures": ["It gave no response to a field. Its gap in r²SCAN is under 0.25 eV, which is too narrow for a finite field."], "structure_from_the_learned_potential": {"cubic_cell_side_angstrom": 14.898, "positions_angstrom": {"Ge": [[2.176, 8.336, 14.342], [8.176, 13.637, 3.246], [5.361, 5.234, 13.389], [10.787, 5.674, 10.736], [14.379, 13.894, 7.808], [4.928, 9.196, 1.609], [14.764, 6.184, 1.224], [12.978, 8.846, 2.941], [1.932, 3.565, 14.323], [10.782, 13.449, 9.155], [11.173, 0.79, 6.167], [10.944, 9.224, 12.159], [1.083, 0.85, 13.056], [2.457, 12.199, 14.199], [10.892, 4.159, 7.063], [0.609, 8.809, 11.228], [8.252, 4.851, 4.438], [4.491, 14.555, 2.564], [4.24, 8.781, 12.916], [4.622, 8.267, 8.458], [4.734, 9.477, 5.223], [7.301, 12.701, 9.818], [0.965, 6.76, 8.473], [7.2, 7.11, 4.255]], "Se": [[0.289, 6.942, 13.882], [11.504, 7.875, 1.358], [6.17, 7.405, 12.844], [8.775, 12.989, 7.978], [14.849, 8.879, 8.86], [11.343, 6.897, 12.66], [3.463, 7.323, 1.188], [3.84, 10.481, 3.261], [9.686, 12.266, 4.475], [0.269, 7.888, 2.803], [7.717, 12.807, 1.04], [11.268, 0.825, 8.591], [1.614, 12.903, 8.039], [1.184, 10.326, 0.224], [12.54, 2.718, 5.864], [6.909, 3.778, 12.305], [4.926, 7.141, 4.952], [3.054, 1.447, 14.254], [3.164, 6.461, 9.272]], "Te": [[14.715, 0.099, 5.377], [12.385, 8.858, 5.476], [14.071, 0.749, 9.734], [12.34, 5.314, 1.3], [1.724, 11.317, 11.214], [13.418, 10.021, 12.772], [8.834, 6.45, 9.166], [4.259, 10.051, 10.624], [5.087, 10.785, 14.391], [5.723, 3.129, 4.304], [3.384, 1.839, 3.357], [5.874, 4.341, 10.017], [13.764, 12.574, 11.649], [9.134, 4.648, 1.979], [5.862, 14.592, 0.357], [8.921, 10.154, 13.58], [10.599, 5.929, 5.156], [14.604, 13.832, 14.276], [11.886, 12.494, 0.56], [5.21, 4.677, 0.988], [12.386, 5.947, 8.641], [3.842, 2.295, 10.158], [8.544, 8.455, 6.063], [2.905, 9.723, 6.997], [7.337, 8.368, 1.932], [12.634, 11.948, 8.11], [9.718, 2.923, 13.629], [6.913, 10.671, 6.004], [14.673, 10.488, 5.429], [10.53, 13.477, 11.766], [12.752, 2.226, 1.954], [8.702, 1.474, 5.671], [2.295, 13.203, 2.154], [1.56, 4.358, 1.888], [7.513, 10.101, 10.405], [4.856, 0.855, 7.975], [8.311, 3.817, 8.414], [11.202, 0.968, 14.897], [7.904, 14.39, 11.691], [9.906, 10.71, 1.244], [5.908, 13.714, 4.564], [7.208, 2.768, 1.209], [13.62, 11.44, 2.82], [11.941, 13.665, 4.598], [2.968, 5.024, 12.412], [10.212, 9.596, 9.677], [0.819, 6.226, 5.909], [1.801, 3.701, 6.259], [14.564, 3.009, 13.154], [1.924, 13.046, 5.384], [4.5, 3.982, 6.724], [0.244, 0.478, 1.905], [9.371, 1.046, 3.023], [14.637, 4.909, 9.866], [1.776, 0.074, 10.653], [4.884, 13.121, 8.957], [11.188, 3.184, 11.278]]}}, "structure_relaxed_by_dft": {"cubic_cell_side_angstrom": 15.027, "positions_angstrom": {"Ge": [[2.271, 8.44, 14.333], [8.196, 13.733, 3.281], [5.44, 5.186, 13.405], [10.784, 5.609, 11.001], [14.244, 14.38, 7.803], [5.089, 9.281, 1.432], [0.048, 6.34, 1.196], [13.407, 8.954, 3.058], [1.934, 3.57, 14.512], [10.784, 13.478, 9.337], [11.163, 0.748, 6.375], [10.941, 9.163, 12.447], [1.002, 0.824, 13.196], [2.315, 12.309, 13.664], [11.033, 4.332, 7.116], [0.506, 8.824, 11.241], [8.357, 4.918, 4.633], [4.527, 14.723, 2.606], [4.28, 8.831, 12.866], [4.438, 8.412, 8.336], [4.653, 9.628, 5.04], [7.305, 12.763, 9.896], [0.877, 6.731, 8.435], [7.227, 7.178, 4.374]], "Se": [[0.373, 7.009, 13.941], [11.821, 8.0, 1.575], [6.141, 7.361, 12.691], [8.882, 12.802, 8.097], [14.895, 8.857, 8.863], [11.415, 6.835, 12.916], [3.595, 7.438, 1.034], [3.986, 10.681, 3.014], [9.645, 12.359, 4.629], [0.584, 8.153, 2.629], [7.697, 12.878, 1.082], [11.178, 0.723, 8.792], [1.541, 13.778, 7.957], [1.299, 10.492, 14.993], [12.551, 2.722, 6.145], [7.07, 3.834, 12.307], [4.89, 7.273, 4.963], [2.851, 1.348, 14.616], [3.099, 6.583, 9.232]], "Te": [[14.741, 0.324, 4.861], [13.164, 8.781, 5.671], [14.11, 0.571, 10.231], [12.676, 5.503, 1.627], [1.535, 11.399, 11.016], [13.427, 10.04, 12.795], [8.92, 6.398, 9.3], [4.127, 10.197, 10.603], [5.281, 10.787, 14.322], [5.867, 3.165, 4.275], [3.516, 1.95, 3.365], [6.018, 4.363, 10.041], [13.692, 12.671, 11.526], [9.26, 4.782, 2.149], [5.997, 14.815, 0.454], [8.951, 10.132, 13.895], [10.685, 6.162, 5.289], [14.855, 13.691, 14.142], [11.937, 12.235, 0.706], [5.355, 4.624, 0.866], [12.438, 5.944, 8.9], [4.039, 2.386, 10.146], [8.505, 8.597, 6.208], [2.794, 10.096, 6.812], [7.403, 8.22, 1.916], [12.865, 12.063, 8.622], [9.883, 2.705, 13.924], [6.778, 10.759, 6.068], [15.008, 10.923, 5.544], [10.482, 13.53, 11.938], [12.823, 2.273, 2.294], [8.709, 1.334, 5.756], [2.297, 13.417, 2.193], [1.716, 4.494, 1.921], [7.44, 10.191, 10.623], [4.999, 0.88, 7.957], [8.678, 3.801, 8.284], [11.483, 0.908, 0.238], [7.921, 14.559, 11.646], [9.779, 10.646, 1.508], [5.935, 13.888, 4.621], [7.427, 2.81, 1.319], [13.805, 11.587, 2.764], [11.955, 13.676, 4.858], [3.019, 4.869, 12.495], [10.106, 9.596, 10.005], [0.744, 6.181, 5.878], [1.909, 3.716, 6.236], [14.634, 2.985, 13.453], [1.906, 13.564, 5.331], [4.622, 3.916, 6.735], [0.352, 0.624, 2.124], [9.483, 0.981, 3.091], [14.781, 4.852, 9.876], [1.798, 0.188, 10.797], [4.919, 13.285, 9.009], [11.208, 3.11, 11.477]]}}, "run_times": ["melt and quench on a learned NEP in LAMMPS, and an anneal on PET-MAD-S 1.6, 6 runs (100 atoms): 920 to 1,927 s each on 4 vCPUs (AMD EPYC).", "r²SCAN+rVV10 relaxation in VASP, 6 runs (100 atoms): 928 to 2,955 s each on 16 vCPUs (AMD EPYC).", "r²SCAN response to a field in VASP, 2 runs (100 atoms): 3,159 to 3,818 s each on 16 vCPUs (AMD EPYC).", "r²SCAN+rVV10 force constants in VASP, 2 runs (100 atoms): 818 to 835 s each on 16 vCPUs (AMD EPYC).", "r²SCAN+rVV10 elastic constants in VASP, 6 runs (100 atoms): 864 to 2,041 s each on 16 vCPUs (AMD EPYC, Intel Xeon).", "HSE06 levels in VASP, 4 runs (100 atoms): 166 to 296 s each on 16 vCPUs (AMD EPYC, Intel Xeon).", "r²SCAN optical spectrum in VASP, 4 runs (100 atoms): 679 to 925 s each on 16 vCPUs (AMD EPYC).", "r²SCAN response to a field in VASP, with no result, 2 runs: 98 to 11,288 s each on 16 vCPUs (AMD EPYC, Intel Xeon)."]}